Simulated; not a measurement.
{"formula": "LiFeP2O7", "space_group": "P2_1", "property": "electric field gradients and quadrupole couplings", "method": {"name": "r²SCAN+U (U = 2.5 eV on Fe)", "program": "dft", "known_error": "In our tests on 74 crystals, none a known magnet or with a U, 83 quadrupole couplings lay typically 10% from the measured ones, but small ones can be far off, and in four salts with nearly degenerate d orbitals Fe's Mössbauer splittings were mostly 1.6 to 3 times too large."}, "notes": ["The gradients are for atoms at rest. Vzz is the tensor's principal value of largest size. A coupling is the size of eQVzz/h, for the isotope's tabulated quadrupole moment Q (Stone, IAEA, INDC(NDS)-0833, 2021). A site's number counts its element's sites in the structure's order.", "The gradients are those of the magnetic state, whose order, uneven filling of the orbitals or slight distortion can give a site a gradient or an asymmetry that the structure's symmetry forbids. Where it makes a site's atoms differ, the largest is given. An NQR line leaves out the hyperfine field of that order, which would split it.", "The remaining notes are on the crystal's structure and ground state.", "In our tests on oxides, the gap in r²SCAN with a U missed measured ones by 0.5 eV on average, and was about as often too wide as too narrow.", "r²SCAN+U can choose the wrong magnetic order, or give one to a crystal that really has none."], "structure": {"cell": {"a": 4.838, "b": 8.106, "c": 6.977, "beta": 109.28}, "sites": [["Li", "2a", 0.1768, 0, 0.1671], ["Fe", "2a", 0.2186, 0.3613, 0.2342], ["P", "2a", 0.2075, 0.0768, 0.5824], ["P", "2a", 0.4019, 0.6809, 0.0235], ["O", "2a", 0.0619, 0.5375, 0.3628], ["O", "2a", 0.134, 0.1648, 0.3792], ["O", "2a", 0.1902, 0.8253, 0.9807], ["O", "2a", 0.2458, 0.516, 0.0115], ["O", "2a", 0.3923, 0.9244, 0.5853], ["O", "2a", 0.3996, 0.2088, 0.7438], ["O", "2a", 0.3962, 0.1801, 0.1029]], "relaxed_in": "r²SCAN+U (U = 2.5 eV on Fe)", "starting_structure": "a measured one from the Crystallography Open Database"}, "values": {"sites": {"Li": {"Vzz_1e21_V_per_m2": 0.16, "asymmetry": 0.57, "Vzz_axis": "at 59° to its shortest bond (to O)", "isotope": "7Li", "quadrupole_coupling_size_MHz": 0.155, "highest_NQR_line_MHz": 0.081}, "Fe": {"Vzz_1e21_V_per_m2": 1.81, "asymmetry": 0.11}, "P1": {"Vzz_1e21_V_per_m2": 5.31, "asymmetry": 0.23}, "P2": {"Vzz_1e21_V_per_m2": 5.33, "asymmetry": 0.18}, "O1": {"Vzz_1e21_V_per_m2": 9.55, "asymmetry": 0.09, "isotope": "17O", "quadrupole_coupling_size_MHz": 5.91, "highest_NQR_line_MHz": 1.77}, "O2": {"Vzz_1e21_V_per_m2": 9.92, "asymmetry": 0.34, "isotope": "17O", "quadrupole_coupling_size_MHz": 6.14, "highest_NQR_line_MHz": 1.8}, "O3": {"Vzz_1e21_V_per_m2": 9.31, "asymmetry": 0.4, "isotope": "17O", "quadrupole_coupling_size_MHz": 5.76, "highest_NQR_line_MHz": 1.68}, "O4": {"Vzz_1e21_V_per_m2": 9.27, "asymmetry": 0.41, "isotope": "17O", "quadrupole_coupling_size_MHz": 5.74, "highest_NQR_line_MHz": 1.67}, "O5": {"Vzz_1e21_V_per_m2": 9.2, "asymmetry": 0.58, "isotope": "17O", "quadrupole_coupling_size_MHz": 5.69, "highest_NQR_line_MHz": 1.61}, "O6": {"Vzz_1e21_V_per_m2": 12.9, "asymmetry": 0.56, "isotope": "17O", "quadrupole_coupling_size_MHz": 7.98, "highest_NQR_line_MHz": 2.27}, "O7": {"Vzz_1e21_V_per_m2": 9.51, "asymmetry": 0.26, "isotope": "17O", "quadrupole_coupling_size_MHz": 5.89, "highest_NQR_line_MHz": 1.74}}}, "ground_state": {"method": "r²SCAN+U", "program": "dft", "energy_above_hull_meV_per_atom": 0, "magnetic_order": "antiferromagnetic"}, "run_times": {"this_property": ["r²SCAN+U single point with electric field gradients (22 atoms, 144 k-points, spin-polarised): 62 s on 16 vCPUs (AMD EPYC)."]}}